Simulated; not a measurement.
{"material": "amorphous SiO₂/largely crystalline HfO₂ with an oxide layer of 50% Ta and 50% V", "family": "dipole layers between amorphous silica and largely crystalline hafnia", "design": {"dopant": "Ta", "codopant": "V", "share": 50}, "added_cations_1e14_per_cm2": {"Ta": 3.63, "V": 3.63}, "method": "Learned potentials made this structure. NEP89 quenched the two films, and PET-MAD relaxed them, and then, with every mass set to 25 u, melted the middle of the stack at 5000 K, held it at 3200 K for 4.5 ps, cooled it to 1400 K in 9 ps and then to 100 K, and relaxed it. r²SCAN at 500 eV (PAW, Γ point, dipole correction) then relaxed it for up to 12 steps, towards 0.12 eV/Å. Atoms tagged 0 stayed where the potentials put them, and those tagged 2 moved as one body. The undoped stacks' and crystalline oxides' values were calculated beforehand in the DFT code, with the same PAW files. A threshold shift is the vacuum step of a blank, which is the same stack with a layer of HfO₂, less this stack's.", "check_against_measurements": "This method missed its check: for six elements, differences between mean shifts were 0.32 V off, where 0.25 was allowed and predicting no change gives 0.44. That supports a large change's direction, and not its size. The other quantities are unchecked. No measured shift was compared for V.", "limits": "There is no silicon channel, gate metal or fixed charge, and the layer was put at the interface by hand. The potentials have no explicit long-range electrostatics. PET-MAD's energies favour large dipoles more than r²SCAN's do, so it probably exaggerates differences between layers. The slab's free faces can set its gap. The melt's height is fixed by an assumed volume for each oxide, which the added thickness mostly repeats.", "note": "This is one small glass. Its step scatters from glass to glass by 0.6 to 1.2 V, depending on the layer, so only the mean of many is a prediction. A state's shares are as the DFT code divides it among the atoms, and another division would give other shares.", "zero_of_the_shifts": "The blank only adds HfO₂ to HfO₂, which should shift nothing, yet its vacuum step lies 0.26 ± 0.05 V from that of the stack with no layer, for an unknown cause. So the zero of these shifts is unsure by about that much, and those from the blank were mostly more negative than the measured ones.", "threshold_shift_of_all_cells_V": {"mean": -0.324, "standard_error": 0.056, "cells": 124, "mean_from_the_stack_with_no_layer": -0.07}, "r2SCAN": {"vacuum_step_hafnia_less_silica_eV": -1.398, "slab_gap_eV": 1.986, "highest_filled_state_shares": {"O": 0.95, "Si": 0.0, "Hf": 0.04, "Ta": 0.0, "V": 0.0}, "lowest_empty_state_shares": {"O": 0.23, "Si": 0.0, "Hf": 0.01, "Ta": 0.01, "V": 0.74}, "threshold_shift_V": -0.03, "largest_force_left_eV_per_angstrom": 0.115, "dopants": {"Ta": {"effective_coordination_number": 5.41, "oxygen_bond_angstrom": 1.948, "share_of_its_oxygens_on_Si": 0.18, "share_of_its_oxygens_on_Hf": 0.73}, "V": {"effective_coordination_number": 3.62, "oxygen_bond_angstrom": 1.713, "share_of_its_oxygens_on_Si": 0.12, "share_of_its_oxygens_on_Hf": 0.75}}, "Si_O_Si_bridges": 43, "oxygens_on_one_Si": 10, "O_O_bonds": 0}, "structure_from_the_learned_potentials": {"cell_angstrom": [10.5, 10.5, 30.0], "elements": "O Si Si Si O O O Si O O O Si Si O Si O Si Si Si O Si O O Si O O O Si Si O O O O O Si O O Si O O Si O O O O Si O O Si O O O O Si O Si O O O Si Si O O Si O O O O O O O O O O O O O O O Hf O O O Hf O O O Hf O O Hf O Hf O O O O Hf O O O Hf O O Hf O O Hf Hf Hf O O O Hf O Hf O O O O O Hf Hf Hf Hf O O O Hf Hf O O Hf O O O Hf Hf Hf O Hf O O O O O O O Ta V O O O O Ta O O O O Ta Ta O O V O O O O O O V V", "tags": "0011110000011011100100011010011000111010011111001101010011111000110111101221211111121212122121112112222112212112212122121212211112221222112122211111111111111111111111111111", "positions_angstrom": [[3.377, 3.662, 5.951], [4.443, 4.417, 6.935], [7.221, 6.622, 9.082], [1.168, 1.828, 13.725], [8.183, 6.966, 12.144], [2.903, 6.451, 19.187], [4.053, 10.207, 8.4], [3.452, 9.07, 7.397], [10.32, 10.194, 5.765], [0.429, 7.787, 7.048], [9.6, 4.135, 7.263], [3.809, 8.555, 11.616], [4.828, 0.315, 9.668], [0.727, 4.237, 5.307], [4.48, 5.615, 12.074], [4.364, 1.83, 10.009], [0.813, 8.08, 11.397], [1.226, 7.245, 8.396], [0.24, 4.218, 8.381], [3.432, 5.428, 13.273], [5.361, 7.169, 6.879], [0.87, 9.965, 8.22], [9.397, 2.346, 5.274], [8.464, 8.276, 11.205], [0.755, 1.242, 10.092], [4.699, 8.564, 6.493], [7.956, 1.788, 11.007], [9.644, 3.925, 5.676], [10.428, 0.563, 8.895], [2.216, 8.86, 11.5], [9.025, 10.49, 9.441], [4.219, 6.012, 6.812], [7.773, 5.666, 7.907], [6.551, 6.678, 5.887], [0.886, 2.719, 10.743], [4.526, 4.38, 11.02], [10.352, 3.668, 9.869], [0.819, 9.331, 6.72], [3.746, 5.754, 16.584], [2.749, 7.837, 8.235], [1.814, 3.294, 6.154], [8.264, 7.724, 9.665], [0.15, 1.217, 14.872], [4.146, 8.765, 13.211], [5.962, 5.716, 12.732], [0.75, 7.208, 14.227], [6.019, 4.172, 6.542], [0.948, 5.666, 8.493], [7.72, 0.34, 10.33], [6.416, 0.38, 9.378], [9.992, 1.498, 7.641], [9.925, 8.886, 11.586], [1.41, 1.772, 5.744], [3.858, 3.376, 9.949], [2.364, 9.515, 6.269], [7.235, 5.285, 6.397], [4.166, 7.022, 11.258], [2.321, 3.355, 10.431], [0.711, 7.606, 9.876], [7.754, 2.585, 12.412], [7.325, 5.592, 11.879], [4.112, 3.984, 8.46], [5.928, 7.349, 8.407], [10.37, 1.303, 6.06], [6.897, 5.629, 10.308], [8.612, 1.875, 13.55], [1.483, 3.366, 7.752], [7.52, 9.59, 11.377], [4.576, 9.738, 10.855], [8.066, 4.186, 12.21], [0.739, 6.996, 12.62], [8.346, 4.826, 5.281], [1.918, 0.458, 13.321], [3.382, 5.517, 22.909], [10.38, 0.266, 22.906], [2.905, 9.463, 19.156], [6.88, 8.044, 22.718], [5.096, 4.072, 20.508], [0.681, 2.6, 12.358], [3.518, 7.925, 20.432], [5.077, 6.748, 21.159], [0.22, 9.851, 19.859], [9.375, 1.668, 16.955], [10.382, 4.043, 24.294], [7.592, 9.577, 20.388], [8.63, 2.749, 24.666], [9.998, 4.2, 18.89], [1.631, 1.379, 23.188], [1.035, 4.314, 16.873], [5.13, 8.001, 24.674], [3.382, 4.041, 24.291], [4.981, 1.751, 16.908], [5.133, 1.378, 23.188], [9.149, 5.877, 17.155], [1.65, 7.482, 21.162], [6.675, 0.365, 14.94], [3.38, 2.79, 22.705], [4.017, 0.112, 17.684], [5.549, 1.537, 21.026], [1.635, 5.189, 24.725], [3.381, 0.263, 22.902], [8.631, 6.635, 23.205], [1.63, 2.749, 24.659], [1.316, 5.818, 14.872], [3.14, 4.633, 15.052], [8.631, 10.446, 24.722], [10.382, 5.519, 22.913], [6.667, 7.646, 20.269], [10.38, 9.298, 24.301], [10.352, 8.088, 20.617], [0.296, 8.336, 17.349], [5.131, 2.748, 24.66], [10.374, 2.794, 22.707], [8.57, 0.894, 15.318], [5.132, 5.188, 24.724], [1.518, 5.013, 18.835], [10.372, 8.046, 22.719], [8.628, 8.002, 24.68], [1.566, 4.079, 20.616], [6.88, 2.792, 22.706], [6.923, 5.699, 19.337], [8.63, 1.382, 23.191], [6.914, 3.278, 20.685], [5.133, 6.63, 23.202], [6.882, 4.041, 24.293], [5.8, 10.424, 18.647], [1.534, 1.49, 21.075], [0.559, 2.044, 18.845], [0.691, 2.183, 16.669], [3.381, 9.297, 24.297], [6.883, 5.517, 22.91], [1.632, 10.444, 24.719], [10.191, 2.917, 20.564], [5.13, 10.444, 24.72], [1.628, 8.002, 24.672], [8.633, 5.19, 24.726], [4.651, 5.682, 18.322], [3.405, 3.046, 20.484], [6.881, 9.296, 24.3], [8.593, 1.787, 21.049], [1.631, 6.632, 23.202], [6.882, 0.264, 22.906], [3.379, 8.042, 22.717], [8.639, 4.372, 20.802], [9.554, 4.144, 15.072], [3.437, 1.4, 19.363], [1.992, 0.738, 17.338], [3.761, 9.51, 16.065], [3.061, 9.758, 14.341], [6.167, 10.495, 20.29], [5.184, 7.61, 18.828], [8.617, 6.951, 20.976], [8.461, 7.741, 18.571], [1.582, 8.526, 14.586], [5.598, 1.889, 14.556], [1.91, 2.879, 14.778], [5.937, 4.412, 17.332], [9.84, 7.082, 15.118], [0.156, 6.529, 19.391], [8.842, 5.713, 19.224], [1.604, 0.521, 19.384], [8.738, 9.406, 16.14], [4.077, 0.917, 14.291], [9.304, 8.011, 16.924], [6.177, 2.404, 12.838], [4.751, 3.551, 14.981], [7.242, 2.596, 15.846], [3.277, 4.012, 18.66], [7.091, 2.521, 18.802], [5.121, 9.312, 20.895], [6.339, 2.817, 17.288], [10.272, 5.284, 15.88]]}, "structure_after_r2SCAN": {"cell_angstrom": [10.5, 10.5, 30.0], "elements": "O Si Si Si O O O Si O O O Si Si O Si O Si Si Si O Si O O Si O O O Si Si O O O O O Si O O Si O O Si O O O O Si O O Si O O O O Si O Si O O O Si Si O O Si O O O O O O O O O O O O O O O Hf O O O Hf O O O Hf O O Hf O Hf O O O O Hf O O O Hf O O Hf O O Hf Hf Hf O O O Hf O Hf O O O O O Hf Hf Hf Hf O O O Hf Hf O O Hf O O O Hf Hf Hf O Hf O O O O O O O Ta V O O O O Ta O O O O Ta Ta O O V O O O O O O V V", "tags": "0011110000011011100100011010011000111010011111001101010011111000110111101221211111121212122121112112222112212112212122121212211112221222112122211111111111111111111111111111", "positions_angstrom": [[3.377, 3.662, 5.951], [4.443, 4.417, 6.935], [7.229, 6.645, 9.066], [1.09, 2.016, 13.731], [8.134, 7.058, 12.14], [2.846, 6.863, 19.089], [4.053, 10.207, 8.4], [3.452, 9.07, 7.397], [10.32, 10.194, 5.765], [0.429, 7.787, 7.048], [9.6, 4.135, 7.263], [3.777, 8.648, 11.623], [4.81, 0.36, 9.658], [0.727, 4.237, 5.307], [4.452, 5.709, 12.025], [4.334, 1.867, 10.004], [0.786, 8.156, 11.347], [1.226, 7.245, 8.396], [0.24, 4.218, 8.381], [3.358, 5.577, 13.192], [5.361, 7.169, 6.879], [0.87, 9.965, 8.22], [9.397, 2.346, 5.274], [8.438, 8.346, 11.179], [0.735, 1.265, 10.098], [4.699, 8.564, 6.493], [7.937, 1.862, 10.947], [9.644, 3.925, 5.676], [10.428, 0.563, 8.895], [2.184, 8.946, 11.46], [9.01, 10.512, 9.425], [4.219, 6.012, 6.812], [7.773, 5.666, 7.907], [6.551, 6.678, 5.887], [0.858, 2.753, 10.734], [4.482, 4.454, 10.997], [10.323, 3.681, 9.856], [0.819, 9.331, 6.72], [3.679, 6.075, 16.452], [2.749, 7.837, 8.235], [1.814, 3.294, 6.154], [8.256, 7.764, 9.649], [0.066, 1.438, 14.878], [4.072, 8.87, 13.223], [5.924, 5.771, 12.716], [0.678, 7.372, 14.137], [6.019, 4.172, 6.542], [0.948, 5.666, 8.493], [7.706, 0.401, 10.292], [6.394, 0.434, 9.356], [9.992, 1.498, 7.641], [9.902, 8.965, 11.55], [1.41, 1.772, 5.744], [3.829, 3.41, 9.948], [2.364, 9.515, 6.269], [7.235, 5.285, 6.397], [4.172, 7.131, 11.234], [2.296, 3.388, 10.44], [0.676, 7.643, 9.848], [7.71, 2.684, 12.333], [7.295, 5.674, 11.87], [4.112, 3.984, 8.46], [5.928, 7.349, 8.407], [10.37, 1.303, 6.06], [6.875, 5.687, 10.305], [8.531, 1.97, 13.49], [1.483, 3.366, 7.752], [7.498, 9.662, 11.352], [4.565, 9.822, 10.875], [8.058, 4.277, 12.175], [0.7, 7.06, 12.548], [8.346, 4.826, 5.281], [1.832, 0.645, 13.312], [3.304, 6.014, 22.839], [10.303, 0.763, 22.836], [2.836, 9.875, 19.127], [6.803, 8.541, 22.649], [5.007, 4.511, 20.453], [0.599, 2.729, 12.342], [3.435, 8.329, 20.351], [5.01, 7.207, 21.083], [0.156, 10.25, 19.809], [9.242, 1.946, 16.934], [10.304, 4.54, 24.225], [7.531, 10.005, 20.281], [8.552, 3.246, 24.596], [9.931, 4.604, 18.842], [1.553, 1.876, 23.119], [0.936, 4.623, 16.855], [5.053, 8.498, 24.605], [3.304, 4.538, 24.222], [4.853, 2.081, 16.832], [5.055, 1.875, 23.119], [9.067, 6.185, 17.08], [1.574, 7.879, 21.087], [6.563, 0.604, 14.974], [3.302, 3.287, 22.636], [3.913, 0.446, 17.626], [5.461, 1.979, 20.947], [1.557, 5.686, 24.656], [3.303, 0.76, 22.833], [8.554, 7.132, 23.136], [1.553, 3.246, 24.59], [1.244, 6.008, 14.826], [3.082, 4.859, 14.987], [8.554, 10.943, 24.653], [10.304, 6.016, 22.844], [6.58, 8.086, 20.161], [10.303, 9.795, 24.232], [10.276, 8.497, 20.548], [0.266, 8.587, 17.207], [5.054, 3.245, 24.591], [10.296, 3.291, 22.638], [8.477, 1.12, 15.314], [5.054, 5.685, 24.655], [1.449, 5.426, 18.791], [10.295, 8.542, 22.65], [8.551, 8.5, 24.611], [1.502, 4.489, 20.542], [6.802, 3.289, 22.636], [6.837, 6.106, 19.244], [8.553, 1.879, 23.122], [6.82, 3.724, 20.597], [5.056, 7.127, 23.133], [6.805, 4.538, 24.224], [5.722, 10.824, 18.566], [1.485, 1.928, 21.008], [0.456, 2.432, 18.788], [0.552, 2.493, 16.633], [3.304, 9.794, 24.228], [6.806, 6.014, 22.841], [1.555, 10.941, 24.65], [10.105, 3.348, 20.498], [5.052, 10.941, 24.651], [1.551, 8.499, 24.603], [8.555, 5.687, 24.657], [4.573, 6.082, 18.195], [3.342, 3.446, 20.398], [6.804, 9.793, 24.231], [8.505, 2.233, 20.978], [1.554, 7.128, 23.133], [6.804, 0.761, 22.836], [3.301, 8.539, 22.648], [8.549, 4.805, 20.731], [9.512, 4.308, 15.08], [3.361, 1.809, 19.267], [1.881, 1.079, 17.306], [3.599, 9.787, 16.055], [2.979, 9.934, 14.299], [6.11, 10.935, 20.202], [5.105, 8.029, 18.724], [8.521, 7.394, 20.894], [8.418, 8.11, 18.456], [1.489, 8.702, 14.468], [5.516, 2.098, 14.462], [1.825, 3.102, 14.761], [5.84, 4.759, 17.232], [9.762, 7.282, 15.002], [0.072, 6.921, 19.342], [8.76, 6.116, 19.151], [1.528, 0.937, 19.335], [8.69, 9.642, 16.0], [4.022, 1.094, 14.185], [9.264, 8.272, 16.808], [6.123, 2.544, 12.731], [4.68, 3.769, 14.885], [7.126, 2.872, 15.769], [3.211, 4.422, 18.589], [6.95, 2.886, 18.722], [5.064, 9.749, 20.796], [6.212, 3.154, 17.194], [10.19, 5.52, 15.834]]}, "run_times": ["melt and quench of 2 cells with the learned potential PET-MAD, 64 runs (172 atoms): 1,992 to 7,139 s each on 4 vCPUs (AMD EPYC, Intel Xeon).", "r²SCAN relaxation, 128 runs (172 atoms): 123 to 1,000 s each on 16 vCPUs (AMD EPYC, Intel Xeon).", "HSE06 single point, 4 runs (172 atoms): 624 to 1,039 s each on 16 vCPUs (AMD EPYC, Intel Xeon)."]}